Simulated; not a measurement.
{"formula": "Cu3RuF8", "space_group": "C2", "property": "magnetic ground state among collinear orders", "method": {"name": "r²SCAN", "program": "dft", "known_error": "On oxides and halides that come out as metals without a U in our tests, it told rightly whether a magnet has a net moment or is an antiferromagnet in 25 of 44, and gave moments to 32 of 38 that have no magnetic order. Its competing phases and elements may have used any of our builds. Put on one zero, their energies agreed within 0.13 meV per atom in nine of ten, but about one magnetic run in fifty ended in another state."}, "notes": ["The moments are spins alone, and a site's is that within a sphere whose radius is about 0.4 of its atom's shortest bond. That holds only a third to three quarters of a 4d or 5d ion's spin.", "A label such as Cu1 counts that element's sites, in the structure's order.", "Without a U, r²SCAN can turn an insulating oxide or halide with moments into a metal.", "r²SCAN can give a metal moments that are too large, or that the real one lacks, and can choose the wrong order."], "caution": "Some of these results are doubtful; see the notes after them.", "structure": {"cell": {"a": 5.305, "b": 9.711, "c": 6.181, "beta": 93.84}, "sites": [["Cu", "2a", 0, 0, 0], ["Cu", "4c", 0.2375, 0.253, 0.763], ["Ru", "2b", 0, 0.991, 0.5], ["F", "2a", 0, 0.1986, 0], ["F", "2a", 0, 0.7979, 0], ["F", "2b", 0, 0.1967, 0.5], ["F", "2b", 0, 0.7875, 0.5], ["F", "4c", 0.228, 0.4766, 0.6983], ["F", "4c", 0.2301, 0.0025, 0.7729]], "relaxed_in": "r²SCAN", "starting_structure": "a calculated one from the Alexandria database"}, "values": {"magnetic_order": "ferromagnetic", "kind_of_order_is_decided_in_this_method": false, "net_moment_μB_per_formula_unit": 3.0, "magnetisation_T": 0.22, "site_moments_μB": {"Cu1": 0.67, "Cu2": 0.43, "Ru": 0.7, "F1": 0.09, "F2": 0.09, "F3": 0.07, "F4": 0.04, "F6": 0.05, "F5": 0.04}, "spin_polarisation_at_fermi_level_percent": -100, "whole_band_gap_of_the_insulating_spin_eV": 2.74, "list_of_orders": [{"order": "parallel spins", "energy_meV_per_magnetic_atom": 0}, {"order": "spins opposed in none of the Cu–Ru pairs at 3.11 Å, half of the Cu–Cu pairs at 3.11 Å, none at 3.98 Å and none at 4.22 Å", "energy_meV_per_magnetic_atom": 4.1}, {"order": "spins opposed in none of the Cu–Ru pairs at 3.11 Å, all of the Cu–Cu pairs at 3.11 Å, none at 3.98 Å and none at 4.22 Å", "energy_meV_per_magnetic_atom": 7.3}, {"order": "Cu opposed to Ru (spins opposed in all of the Cu–Ru pairs at 3.11 Å, none of the Cu–Cu pairs at 3.11 Å, none at 3.98 Å and none at 4.22 Å)", "energy_meV_per_magnetic_atom": 14.9}, {"order": "spins opposed in none of the Cu–Ru pairs at 3.11 Å, half of the Cu–Cu pairs at 3.11 Å, all at 3.98 Å and all at 4.22 Å", "energy_meV_per_magnetic_atom": 32}]}, "ground_state": {"method": "r²SCAN", "program": "dft", "energy_above_hull_meV_per_atom": 133}, "notes_on_the_results": {"notes": ["By their coarse meshes of k-points, the list's energies can be several meV off.", "The polarisation is averaged over about 0.1 eV, and is negative since it favours the minority spin.", "The crystal's relaxation began in space group C222 with 12 atoms in the primitive cell, and didn't keep that symmetry.", "The magnetic order is undecided, since the lowest states are too close to rank with confidence. One of them has opposed spins and no net moment, and the values are for another. The pairs that F bridges at over 140° are Cu–F–Cu at 3.90 to 4.42 Å (149 to 163°).", "This is the lowest state found from 15 collinear starts. The list's distances and energies, per Cu or Ru atom, are from rougher runs with fewer k-points, on the structure to which parallel spins first relaxed. With the two compared states relaxed and with the full k-points, the best other state lies 2.1 meV per Cu or Ru atom higher. The list leaves out further states, from +8.1 up.", "Parallel spins gain 17.8 meV per Cu or Ru atom by a distortion that changes the crystal's symmetry, to which an opposed order led, and the comparison allows for that.", "It is a half-metal, with its gap in the majority spin.", "The ground state leaves out spin–orbit coupling, which is strong on Ru, and can change or remove the moments, and with them the order and any gap."]}}